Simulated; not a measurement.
{"formula": "Cs3Sr2NpSe6", "space_group": "C2/m", "property": "Bader charges", "method": {"name": "r²SCAN+rVV10, with Bader's analysis of the density", "program": "our DFT code", "known_error": "In our tests on over 100 crystals, our DFT code's and VASP's mean charges of an element differed by 0.01 e in the median, and by about 0.3 e at most, in perchlorates, where our DFT code's match a calculation with all the electrons."}, "notes": ["A Bader charge is not an oxidation state: in a salt it's usually smaller, and in an alloy it also counts how the atoms share the space.", "Our own script averages the atoms' charges, and gives any maximum of the density on a bond between two like atoms of a non-metal or metalloid to those atoms.", "The values leave out spin–orbit coupling.", "The remaining notes are on the crystal's structure and ground state.", "A partly filled 5f shell has several states in r²SCAN, and a calculation can end in one that is up to 0.1 eV per atom above the lowest, with another gap and another ranking of the magnetic orders.", "The ground state's moments on neptunium are the spins alone, without the orbital moments that spin–orbit coupling brings. The real moments on neptunium, and their order, may be quite different, or they may vanish.", "r²SCAN puts the filled 5f levels of neptunium too high and the empty ones too low, so the real gap may be much wider than r²SCAN's.", "With spin–orbit coupling a gap in r²SCAN+rVV10 is usually too narrow, so it needn't be nearer the real one than the gap without.", "r²SCAN+rVV10 can choose the wrong magnetic order, or give one to a crystal that really has none."], "caution": "The crystal's structure or ground state is in some doubt; see the notes after the results.", "structure": {"cell": {"a": 7.628, "b": 13.169, "c": 8.674, "beta": 106.89}, "sites": [["Cs", "2a", 0, 0, 0], ["Cs", "4g", 0, 0.3231, 0], ["Sr", "4h", 0, 0.1655, 0.5], ["Np", "2d", 0, 0.5, 0.5], ["Se", "4i", 0.2663, 0, 0.6964], ["Se", "8j", 0.2137, 0.3496, 0.6907]], "relaxed_in": "r²SCAN+rVV10", "starting_structure": "a calculated one from the Alexandria database"}, "values": {"mean_charges_e": {"Cs": 0.77, "Sr": 1.51, "Np": 1.92, "Se": -1.21}, "mean_basin_volumes_Å3": {"Cs": 38.7, "Sr": 19.9, "Np": 19.8, "Se": 40.2}}, "ground_state": {"method": "r²SCAN+rVV10", "program": "our DFT code", "energy_above_hull_meV_per_atom": 37, "magnetic_order": "antiferromagnetic"}, "notes_on_the_results": {"notes": ["The remaining notes are on the crystal's structure and ground state.", "The ground state's band edges weren't searched for again with spin–orbit coupling, so its gap with that may be too wide."]}, "run_times": {"this_property": ["Our DFT code, r²SCAN+rVV10 single point with Bader charges (24 atoms, 60 k-points, spin-polarised): 2.0 min on 16 vCPUs (AMD EPYC)."]}}